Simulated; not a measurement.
{"formula": "Mg2MnVO6", "space_group": "P1", "property": "magnetocrystalline anisotropy and orbital moments", "method": {"name": "r²SCAN with spin–orbit coupling, in the projected form, by second variation", "program": "dft", "known_error": "Our tests hardly cover such a crystal, and so don't give its error. r²SCAN has no unique form for spins that can tilt. On 60 random magnets with small cells, in the DFT code but with older PAW data and coarser k-meshes, the spin–orbit part in its multicollinear form, which we trust less, differed from the projected form's by a median of 21%, and had the other sign for 6. In the projected form, second variation came within 10% of self-consistent runs for 56 of the 58 of those that had both."}, "notes": ["The anisotropy field is 2K/M, the magnetic hardness is √(K/μ₀M²), and the bound on the energy product is for a coercivity as large as that field.", "None of the insulators with first-row d³ or high-spin d⁵ ions that we set against measurement had a measured anisotropy over 0.3 meV per magnetic atom. Where the calculated one was larger, PBE and r²SCAN have differed by as much as a factor of two or three.", "The anisotropy is for 0 K, and includes the dipolar energy. We haven't tested the orbital moments against measurements.", "An element's sites are numbered as they come in the structure.", "The remaining notes are on the crystal's structure and ground state.", "In our tests on oxides, the gap in r²SCAN with a U missed measured ones by 0.5 eV on average, and was about as often too wide as too narrow.", "r²SCAN+U can choose the wrong magnetic order, or give one to a crystal that really has none."], "caution": "Some of these results are doubtful; see the notes after them.", "structure": {"cell": {"a": 4.976, "b": 5.048, "c": 5.34, "alpha": 61.93, "beta": 89.47, "gamma": 61.19}, "sites": [["Mg", "1a", 0, 0, 0], ["Mg", "1a", 0.4945, 0.0168, 0.481], ["Mn", "1a", 0.7825, 0.4374, 0.3543], ["V", "1a", 0.2833, 0.4253, 0.8536], ["O", "1a", 0.0752, 0.5157, 0.1649], ["O", "1a", 0.2091, 0.8578, 0.6983], ["O", "1a", 0.3985, 0.9539, 0.1469], ["O", "1a", 0.5623, 0.2689, 0.6623], ["O", "1a", 0.6871, 0.2479, 0.1703], ["O", "1a", 0.9304, 0.5189, 0.6602]], "relaxed_in": "r²SCAN+U (U = 1.7 eV on Mn and 1 eV on V)", "starting_structure": "a calculated one from the Alexandria database"}, "values": {"anisotropy_constant_MJ_per_m3": 0.87, "anisotropy_energy_meV_per_magnetic_atom": 0.54, "easy_axis": "[−0.71 1 −0.56]", "hard_axis": "[1 0.75 0.48]", "direction_is_clear_of_the_known_error": null, "anisotropy_field_T": 4.7, "magnetic_hardness_parameter": 2.23, "bound_on_the_energy_product_kJ_per_m3": 44, "spin_magnetisation_T": 0.47, "orbital_moments_μB": {"spins along [−0.71 1 −0.56]": {"Mn": -0.02, "V": -0.005, "O5": 0.003}, "spins along [−0.65 −0.04 1]": {"Mn": -0.005, "V": -0.004, "O5": 0.002}}}, "ground_state": {"method": "r²SCAN+U", "program": "dft", "energy_above_hull_meV_per_atom": 96, "magnetic_order": "ferromagnetic"}, "notes_on_the_results": {"notes": ["These values may be far off, even in sign, since it is an insulator whose Mn has 4 of one spin's d orbitals, and none of the other's, over 80% full.", "Spin–orbit coupling is added to the collinear state by second variation. In r²SCAN the spin moments within atomic spheres are Mn 3.09, V 0.23 μB. This calculation leaves out the U, so its moments and gap differ from the ground state's. Without spin–orbit coupling, and on a rough k-mesh, the gap is about 0.4 eV.", "The easiest direction comes out as [−0.71 1 −0.56]. Spins along [−0.65 −0.04 1] cost 0.54 meV per magnetic atom more, and along [1 0.75 0.48], the hardest, 0.57. The barrier between the first two is K = 0.87 MJ/m³.", "In meV per magnetic atom, the energy along [−0.65 −0.04 1] less that along [−0.71 1 −0.56] is made of +0.54 from spin–orbit coupling in second variation and +0.00 from the dipolar fields between the atoms (without a sample's shape). Half the change in each element's spin–orbit energy is Mg +0.00, Mn +0.56, V +0.01, O −0.02. That splits what two elements cause together equally between them, and would add up to the first part if second order were exact.", "Orbital moments are means over a site's atoms, projected on orthogonalised (Löwdin) atomic orbitals, in second variation, and positive where parallel to the atom's spin.", "The dipolar part is summed over the spin density of the run without spin–orbit coupling. It leaves out each atom's field on itself, taking an atom to be all the points that lie nearest to it. With touching spheres as the atoms, it would be +0.01 meV per magnetic atom, in place of +0.00.", "In its projected form, r²SCAN sees the spin density only along the direction that is being tested, so a tilt of the spins away from that direction has no exchange field.", "The finest k-mesh has 1,440 points, with a smearing of 0.05 eV. The directions are compared by their free energies at that smearing. The PAW data and the cutoff, of 594 eV, are the defaults of the DFT code."]}, "run_times": {"this_property": ["r²SCAN single point (10 atoms, 180 k-points, spin-polarised): 28 s on 4 vCPUs (Intel Xeon).", "NumPy and SciPy, dipolar sum over the spin density: 4 s on 4 vCPUs (Intel Xeon).", "r²SCAN single point with force-theorem magnetic anisotropy, continued from the converged state (10 atoms, 180 k-points, 1,440-point k-mesh for the non-self-consistent bands, spin-polarised): 4.5 min on 4 vCPUs (Intel Xeon).", "Together these used 20 vCPU-minutes."]}}